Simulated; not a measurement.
{"formula": "Mg2Rh5AgB2", "space_group": "P4/mbm", "property": "electric field gradients and quadrupole couplings", "method": {"name": "r²SCAN", "program": "dft", "known_error": "In our tests on 74 crystals, 83 quadrupole couplings of various elements lay typically 10% from the measured ones, and within 25% four times in five, though small ones can be far off."}, "notes": ["The gradients are for atoms at rest. Vzz is the tensor's principal value of largest size. A coupling is the size of eQVzz/h, for the isotope's tabulated quadrupole moment Q (Stone, IAEA, INDC(NDS)-0833, 2021). A site's number counts its element's sites in the structure's order."], "caution": "Some of these results are doubtful; see the notes after them.", "values": {"sites": {"Mg": {"Vzz_1e21_V_per_m2": -0.31, "asymmetry": 0.86, "isotope": "25Mg", "quadrupole_coupling_size_MHz": 1.5, "highest_NQR_line_MHz": 0.405}, "Rh1": {"Vzz_1e21_V_per_m2": -4.67, "asymmetry": 0.09}, "Rh2": {"Vzz_1e21_V_per_m2": 1.94, "asymmetry": 0.07}, "Ag": {"Vzz_1e21_V_per_m2": -3.29, "asymmetry": 0.0}, "B": {"Vzz_1e21_V_per_m2": 0.55, "asymmetry": 0.24, "Vzz_axis": "at right angles to c", "isotope": "11B", "quadrupole_coupling_size_MHz": 0.541, "highest_NQR_line_MHz": 0.273}}}, "structure": {"cell": {"a": 9.547, "c": 2.921}, "sites": [["Mg", "4g", 0.1778, 0.6778, 0], ["Rh", "2c", 0, 0.5, 0.5], ["Rh", "8j", 0.0705, 0.2256, 0.5], ["Ag", "2a", 0, 0, 0], ["B", "4g", 0.3752, 0.8752, 0]], "relaxed_in": "r²SCAN", "starting_structure": "a calculated one from the Alexandria database"}, "ground_state": {"method": "r²SCAN", "program": "dft", "energy_above_hull_meV_per_atom": 21, "magnetic_order": "none"}, "notes_on_the_results": {"notes": ["By Löwdin's projections, B's p orbital along the axis of Vzz holds 0.85 electrons, and the two across it 0.86 each on average. These counts move charge from anions to cations, so they compare only between sites with like neighbours, and to about 0.03 electron. In our tests an imbalance of under 0.2 electron followed the gradient poorly.", "At Mg, Rh1, Rh2 and Ag, a coarser mesh of k-points may change the gradient by up to a quarter, or by 0.04 × 10²¹ V/m² where it is small.", "Where the asymmetry is near 1, Vzz's sign and axis say little."]}, "run_times": {"this_property": ["r²SCAN single point with electric field gradients, 2 runs (20 atoms): 11 s (324 k-points) and 20 s (700 k-points) on 16 vCPUs.", "r²SCAN single point (20 atoms, 324 k-points): 20 s on 16 vCPUs (Intel Xeon).", "Together these used 14 vCPU-minutes."]}}